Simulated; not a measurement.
{"formula": "SrCa14La", "space_group": "P4/mmm", "property": "orbital make-up of the electronic states", "method": {"name": "r²SCAN, with Löwdin's projections of the states", "program": "our DFT code", "known_error": "In our tests on 61 crystals, our DFT code and VASP agreed within 0.05 eV on a centre and 1 point on a share nine times in ten, but another choice of orbitals often changes a share by 10 to 60% of itself, and typically moves a centre by 0.1 eV, or by 0.3 for an early metal's d and 0.7 for a metal's p."}, "notes": ["Our DFT code projects the states on free atoms' orbitals, made orthogonal by Löwdin's method, and our own script averages over energy, so counts and shares are approximate.", "A shell's centre is the mean energy of the middle 80% of its filled states, over all its element's atoms, and its marks are the means around their 10% and 90% points. Its count includes its share of the bonds, so a formally empty shell has one too.", "Energies are from the Fermi level, and states are counted down to −12 eV, or −17 for La 5d. A shell may have gaps between its marks, so its centre is a mean and needn't be a level. Weight in a distant band can pull a mark far out, and the centre too.", "Densities of states are of both spins, and are converged to about 5%, except beside narrow peaks and in dips. Those at the Fermi level are averaged over about 0.1 eV, so beside a steep edge they take in its tail.", "The rest of the states lies in shells that aren't named, such as most elements' outer s, or in no orbital, as between the atoms. Most metals' empty p shells aren't projected on, so their neighbours' counts and shares take in part of that weight.", "The empty d shells of Sr and Ca are projected on for the shares, and not for the counts.", "The d shells of Sr, Ca and La are wide enough to take in part of the neighbours' states, so their weight in the filled states and at the Fermi level can be too high.", "The f shell of La is empty in the free atom, so its count is mixed in from other states, and its weight in the filled states and at the Fermi level depends much on the projection.", "The remaining notes are on the crystal's structure and ground state.", "r²SCAN can give a metal moments that are too large, or that the real one lacks, and can choose the wrong order."], "caution": "The crystal's structure or ground state is in some doubt; see the notes after the results.", "structure": {"cell": {"a": 7.893, "c": 11.253}, "sites": [["Sr", "1a", 0, 0, 0], ["Ca", "1b", 0, 0, 0.5], ["Ca", "1d", 0.5, 0.5, 0.5], ["Ca", "2e", 0, 0.5, 0.5], ["Ca", "2f", 0, 0.5, 0], ["Ca", "8r", 0.2546, 0.2546, 0.2515], ["La", "1c", 0.5, 0.5, 0]], "relaxed_in": "r²SCAN", "starting_structure": "a calculated one from the Alexandria database"}, "values": {"filled_shells": {"La 5d": {"electrons_per_atom": 3.0, "centre_eV": -0.68, "lower_mark_eV": -1.6, "upper_mark_eV": -0.2}, "La 4f": {"electrons_per_atom": 0.04, "centre_eV": null}}, "states_at_the_fermi_level_per_eV_per_atom": 0.98, "mean_states_per_eV_per_atom_in_ranges_from_the_fermi_level": {"−1.5 to 0 eV": 0.84, "−0.3 to 0 eV": 1.1, "0 to 0.3 eV": 0.99, "0 to 1.5 eV": 1.72}, "shares_at_the_fermi_level_percent": {"Ca 3d": 57, "La 5d": 7, "Sr 4d": 7, "the rest": 28}, "states_at_the_fermi_level_per_eV_per_atom_of_its_element": {"Sr 4d": 1.09, "Ca 3d": 0.64, "La 5d": 1.17, "La 4f": 0.075}}, "ground_state": {"method": "r²SCAN", "program": "our DFT code", "energy_above_hull_meV_per_atom": 21, "magnetic_order": "antiferromagnetic", "kind_of_order_is_decided_in_this_method": false}, "notes_on_the_results": {"notes": ["La 4f's centre comes out at −0.37 eV, with marks at −1.1 and −0.1, but it holds too few electrons for those to be given as values.", "Within 1.5 eV of the Fermi level the density of states, per eV and atom and averaged over about 0.1 eV, is highest (3.03) at +1.45 eV. Within 1.5 eV of the Fermi level it is lowest (0.57) at the lower end of that range.", "The remaining notes are on the crystal's structure and ground state.", "The magnetic order is undecided, since the orders that were compared may have ended in different structures or states.", "In its magnetic order, a distortion shifts atoms by up to 0.06 Å, which is averaged out in the structure that is given."]}, "run_times": {"this_property": ["Our DFT code, r²SCAN single point with density of states, with its SCF unconverged, 2 runs (64 atoms, 45 k-points, 144-point k-mesh for the density of states, spin-polarised): 16 to 17 min each on 32 vCPUs (AMD EPYC).", "Our DFT code, r²SCAN single point with density of states, 2 runs (64 atoms, 45 k-points, 144-point k-mesh for the density of states, spin-polarised): 65 to 69 min each on 32 vCPUs (Intel Xeon).", "Together these used 89 vCPU-hours.", "Of these, the runs added for the analysis of the shells (methods run: r²SCAN) used 44 vCPU-hours.", "Of these, the runs added for the analysis of the Fermi level (methods run: r²SCAN) used 45 vCPU-hours.", "A calculation may also rest on runs that weren't added for it."]}}